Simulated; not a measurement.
{"formula": "As2Te3", "space_group": "C2/m", "property": "point defect", "of": {"defect": "interstitial As"}, "method": {"name": "DD-RSH-CAM supercell at one k-point, with the atoms relaxed from where r²SCAN+rVV10 left them after a search in PBEsol, and corrected for its size, with r²SCAN+rVV10's changes of energy in a larger supercell of 100 atoms", "program": "VASP 6.6.1, with our DFT code for the band gap and the permittivities, and pydefect 0.10.1 for the correction", "known_error": "This sort of defect wasn't checked systematically, but donors' levels deeper than 0.1 eV were 0.4 eV from measured ones on average, and anion vacancies' 0.2 eV; those tests had no larger supercell and no relaxation in the hybrid."}, "notes": ["Charges from +3 to +1 were calculated, in a supercell of 50 atoms whose images lie 10.0 Å apart. There, at one mean-value k-point, away from Γ, VASP relaxed 29 defect structures with PBEsol, and then, with r²SCAN+rVV10, the best at each charge that the defect held. A relaxation stops, often at its first step in the second functional, once it is predicted to gain under 4 meV more in the first or 8 meV in the second, and that gain is counted. One that runs out of steps may have up to 50 meV left. The size correction (after Kumagai and Oba) uses a static permittivity of 21 to 137 by axis.", "Each charge's spin was chosen in PBEsol, at a k-point that splits degenerate levels, so a higher one may be the true one. Only its likeliest places were calculated, so a lower one may have been missed. Only the nearest neighbours are listed, so longer bonds may be left out.", "The remaining notes are on the crystal's structure and ground state.", "Without spin–orbit coupling, a narrow gap in r²SCAN+rVV10 of a compound of Sb, Te, Hg or Tl can be too wide as well as too narrow.", "With spin–orbit coupling a gap in r²SCAN+rVV10 is usually too narrow, so it needn't be nearer the real one than the gap without."], "caution": "Some of these results are doubtful; see the notes after them.", "structure": {"cell": {"a": 14.624, "b": 4.022, "c": 9.994, "beta": 94.77}, "sites": [["As", "4i", 0.1179, 0, 0.4386], ["As", "4i", 0.295, 0, 0.8586], ["Te", "4i", 0.1284, 0, 0.9681], ["Te", "4i", 0.2787, 0, 0.336], ["Te", "4i", 0.465, 0, 0.712]], "relaxed_in": "r²SCAN+rVV10", "starting_structure": "a measured one from the Crystallography Open Database"}, "values": {"host_band_gap_eV": 0.63, "stable_charges": null, "transition_levels": [{"charges": "+3/+2", "above_valence_band_eV": null, "below_conduction_band_eV": null}, {"charges": "+2/+1", "above_valence_band_eV": null, "below_conduction_band_eV": null}, {"charges": "+1/0", "above_valence_band_eV": null, "below_conduction_band_eV": null}]}, "ground_state": {"method": "r²SCAN+rVV10", "program": "our DFT code", "energy_above_hull_meV_per_atom": 0, "magnetic_order": "none"}, "notes_on_the_results": {"notes": ["From another starting structure this defect rearranged the whole cell, so a lower form exists, its energies are upper limits, and its levels may be wrong.", "VASP then relaxed the perfect cell and three of the defect's structures in DD-RSH-CAM, on the same lattice but without dispersion forces. The perfect cell's atoms moved by up to 0.04 Å, which gained 0.07 eV, and the defect's structures were given the same moves beforehand. The valence-band top is the perfect cell's highest level, moved by r²SCAN's step from its k-point to the true top, and the gap of 0.6 eV is DD-RSH-CAM's by our DFT code. These values leave out spin–orbit coupling, which narrows the ground state's gap by 0.14 eV. DD-RSH-CAM's share of exact exchange falls from 100% at short range to 3% at long range, which is the inverse of the crystal's electronic permittivity, and is half way between at 0.4 Å.", "The study in r²SCAN has these doubts. No charge more negative than +1 was calculated. The defect may rearrange again to take more carriers, so which of those are stable isn't known. The hybrid started only from its structures, so a level beside a charge of 0 isn't settled here either.", "A carrier is widely spread in the hybrid. In so small a cell its exchange with itself and the size correction then make its level too deep, so that isn't settled.", "With r²SCAN+rVV10, VASP also relaxed the states that are stable or nearly so in a larger supercell, of 100 atoms whose images lie 14.6 Å apart, and corrected them likewise. That changed their energies by +0.47 eV at +3, +0.37 eV at +2 and +0.39 eV at +1. DD-RSH-CAM wasn't run in that cell, and its energies at those charges are given the same changes.", "As the Fermi level rises through the gap, the defect's charge seems to go from +3 to +2, then +1, then 0. (+3/+2) isn't settled, and came out 0.38 eV above the valence-band top and 0.25 eV below the conduction-band bottom. (+2/+1) isn't settled, and came out 0.39 eV above the valence-band top and 0.24 eV below the conduction-band bottom. (+1/0) is shallow: no supercell had that charge, and a hydrogen-like model with a calculated band mass of 0.18 free-electron masses binds it by under 0.01 eV. No negative state was found to be stable in the gap.", "Counting from the valence-band top, the study from r²SCAN+rVV10's energies, in HSE06's gap of 0.8 eV, has (+3/+1) at 0.44 eV; (+1/0) shallow, under 0.01 eV from the conduction-band bottom by a hydrogen-like model. That puts (+3/+1) 0.32 eV below HSE06's conduction-band bottom. Not all of that study's levels are settled.", "At a charge of +3, it has 5 Te at 2.68 to 3.13 Å and 1 As at 2.87 Å. At a charge of +2, with one unpaired electron and 38% of the atoms' spin on two Te and two As, it has 1 As at 2.68 Å and 5 Te at 2.68 to 3.13 Å. At a charge of +1, it has 6 Te at 2.82 to 2.95 Å and 2 As at 3.41 Å.", "The defect's own relaxation in DD-RSH-CAM gained 0.03 eV at +3, 0.03 eV at +2 and 0.06 eV at +1. At a charge of +2 a carrier has a wide orbital, which in so small a cell gains up to 0.06 eV too much by exchange with itself, so it may be bound that much less.", "The following capture's numbers are only for information, and aren't settled, since its level isn't. At a charge of +2 the defect can capture a hole from the valence-band top, which frees 0.38 eV. The atoms then move, by 5.7 amu^½ Å in mass-weighted distance, and give 0.18 eV to phonons, so the emission peaks at 0.20 eV. Of that relaxation, 0.06 eV is the correction for the cell's size, mostly for the ions' polarisation beyond it. The motion and its forces are only those within the cell. By the forces that set off that motion, the phonons' mean energy is 11 meV, and so the Huang–Rhys factor is 16. That makes the band 0.10 eV wide at half its height in the cold, and 0.23 eV at 300 K. The two states' parabolas cross 0.06 eV up, which is the classical barrier to capture without light. Any error in DD-RSH-CAM's gap passes into these energies.", "At a charge of +3 and +1 at least one starting structure didn't settle, or rearranged the whole cell, and is left out. No run was made at a charge of 0, so a deeper state there isn't ruled out. No run was made at a negative charge, since the search stops where PBEsol shows no level of the defect's own for more electrons, so such a state isn't ruled out.", "The remark that a lower form exists rests on a run at a charge of +5, beyond the charges that were calculated here. So a further charge may be stable, but that doesn't show a lower form at any of these."]}, "run_times": {"this_property": ["Our DFT code, r²SCAN DFPT permittivity and Born charges with their ground state (10 atoms, 120 k-points, 1,120-point k-mesh for the density and further k-points of its own for the field's response): 10 s on one H100 GPU.", "Our DFT code, RPA@r²SCAN dielectric matrix at one q-point with its ground state (10 atoms, 3 k-points, 1,222 empty bands, 150 eV screening cutoff): 33 s on 16 vCPUs (AMD EPYC).", "Our DFT code, DD-RSH-CAM single point (10 atoms, 60 k-points): 5.1 min on 16 vCPUs (AMD EPYC).", "Our DFT code, DD-RSH-CAM's screened stand-in single point with band energies (10 atoms, 60 k-points, bands at 12 k-points): 3.2 min on 16 vCPUs (AMD EPYC).", "Our DFT code, r²SCAN single point, 2 runs (10 atoms): 6 s (40 k-points) and 16 s (120 k-points) on 4 vCPUs.", "Our DFT code, r²SCAN single point with band energies, 2 runs (10 atoms, 96 k-points): 3 s (bands at 26 k-points) and 3 s (bands at 141 k-points) on one H100 GPU.", "Our DFT code, r²SCAN single point with band energies, 2 runs (10 atoms, 96 k-points): 7 s (bands at 86 k-points) and 7 s (bands at 70 k-points) on 16 vCPUs (AMD EPYC).", "Our DFT code, r²SCAN single point with band energies (10 atoms, 81 k-points, bands at 4 k-points): 10 s on 4 vCPUs (Intel Xeon 6975P-C).", "Our DFT code, HSE06 single point with band energies (10 atoms, 60 k-points, bands at 12 k-points): 4.5 min on 16 vCPUs (AMD EPYC).", "Our DFT code, r²SCAN DFPT Γ-point phonons, permittivity and Born charges with their ground state (10 atoms, 120 k-points, 1,120-point k-mesh for the density and further k-points of its own for the field's response): 12 s on one H100 GPU.", "pydefect, finite-size charge corrections, 40 runs: 2 to 5 s each on 4 vCPUs, summing to 1.9 min.", "Its runs, timed or not, include those on the perfect crystal, and the semilocal search for the defect's structures."]}}